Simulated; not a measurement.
{"formula": "Na2Ta4O11", "space_group": "R-3c", "property": "relaxed structure and ground state", "method": {"name": "PBE", "program": "dft", "in_general": "The crystal is relaxed with density functional theory in a plane-wave PAW code, using PBE, a GGA functional, with spin. DFT starts from a learned potential's guess (PET-MAD or PET-OMat) where that lies near the starting structure, and from the starting structure too where the guess goes far. A few collinear magnetic orders are tried wherever a moment survives, and the relaxation keeps the starting symmetry unless such an order lowers it. All this is at 0 K, for perfectly ordered crystals, without zero-point energy, spin–orbit coupling, a Hubbard U or long-range dispersion forces."}, "structure": {"cell": {"a": 6.267, "c": 36.986}, "sites": [["Na", "12c", 0, 0, 0.1654], ["Ta", "6b", 0, 0, 0], ["Ta", "18e", 0.3623, 0, 0.25], ["O", "12c", 0, 0, 0.0939], ["O", "18e", 0.7534, 0, 0.25], ["O", "36f", 0.0317, 0.2765, 0.5308]], "relaxed_in": "PBE", "starting_structure": "a measured one from the Crystallography Open Database", "before_relaxation": {"space_group": "R-3c", "cell": {"a": 6.198, "c": 36.56}, "sites": [["Na", "12c", 0, 0, 0.1676], ["Ta", "6b", 0, 0, 0], ["Ta", "18e", 0.3661, 0, 0.25], ["O", "12c", 0, 0, 0.0939], ["O", "18e", 0.75, 0, 0.25], ["O", "36f", 0.0327, 0.2723, 0.5309]]}}, "values": {"volume_Å3_per_atom": 12.33, "density_g_per_cm3": 7.49, "formation_energy_eV_per_atom": -2.734, "band_gap_eV": 3.52, "least_direct_gap_eV": 3.62, "magnetic_order": "none"}, "measured": ["Measured at 293 K: a = 6.198 Å and c = 36.560 Å (Revue de Chimie Minerale 22, 817, 1985; COD 1518102). The relaxed volume is 3.4% larger. In the measured cell, the relaxed fractional coordinates put every atom within 0.08 Å of its measured place."], "notes_on_the_results": {"notes": ["Relaxed Na₂Ta₄O₁₁: space group R-3c, 34 atoms in the primitive cell, 12.33 Å³ per atom, 7.49 g/cm³", "Neighbours: Na has 7 O (3 at 2.47, 1 at 2.65 and 3 at 2.75 Å). Ta1 has 6 O at 2.00 Å [TaO₆ octahedron]. Ta2 has 7 O (6 at 1.98 to 2.04 and 1 at 2.45 Å) [TaO₇ pentagonal bipyramid]. O1 has 3 Ta at 2.04 Å and 1 Na at 2.65 Å. O2 has 3 Ta (2 at 2.01 and 1 at 2.45 Å, the nearest two 156° apart). O3 has 2 Ta at 1.98 and 2.00 Å (135° apart) and 2 Na at 2.47 and 2.75 Å. The shortest Ta–Ta distance is 3.47 Å, Na–Ta 3.62 Å and Na–Na 3.62 Å.", "Formation energy: −2.734 eV per atom, from bcc Na (space group Im-3m), bcc Ta (space group Im-3m) and O₂ molecules.", "Magnetism: no moments survive from a start with parallel spins.", "Band gap (PBE): 3.52 eV, indirect, from Γ to the zone-boundary point k = (0, 0.5, 1). The least direct gap is 3.62 eV, at the zone-boundary point k = (0, 0.5, 1). Here k is in the reciprocal axes of the conventional cell."]}, "run_times": {"this_calculation": ["The learned potential PET-MAD, first guess at the structure, which DFT may not use (34 atoms): 15 s on 4 vCPUs (AMD EPYC).", "PBE single point, 2 runs (34 atoms): 16 s (100 k-points) and 20 s (32 k-points, spin-polarised) on 4 vCPUs (Intel Xeon).", "PBE relaxation (34 atoms, 32 k-points, 7 steps): 11 s on 16 vCPUs (Intel Xeon).", "PBE single point with band energies (34 atoms, 32 k-points, bands at 39 k-points): 6 s on 16 vCPUs (AMD EPYC).", "PBE single point with band energies, 2 runs (34 atoms, 32 k-points): 15 s (bands at 11 k-points) and 20 s (bands at 21 k-points) on 4 vCPUs (Intel Xeon).", "Together these used 10 vCPU-minutes."]}}